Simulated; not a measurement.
{"formula": "Mg2PdSn2", "space_group": "I4_1/amd", "property": "Mössbauer parameters", "of": {"nucleus": "119Sn"}, "method": {"name": "r²SCAN", "program": "dft", "known_error": "In our tests its isomer shifts missed 27 measured ones by 0.12 mm/s on average, and its splittings were typically a quarter off, and too large for tin(II)."}, "notes": ["The parameters are for atoms at rest. Velocities are for the γ ray of 23.87 keV. The splitting has the sign of eQVzz, for the excited level's tabulated quadrupole moment Q of −132 mb (Stone, IAEA, INDC(NDS)-0833, 2021).", "The isomer shift is against CaSnO₃ or SnO₂, from the density at the nucleus by a straight line that is fitted to the measured shifts of 27 sites. How well it ranks similar crystals hasn't been tested.", "Spin–orbit coupling is left out, which can move the gradients at and beside Sn. In our tests it moved some heavy elements' by next to nothing, and Bi's in Bi₂Se₃ by over half.", "The remaining notes are on the crystal's structure and ground state.", "r²SCAN puts grey tin, the reference for Sn, about 0.1 eV per atom too far below white tin, the metal (against the real difference in Mehl et al., arXiv:2010.07168). So a metal's formation energy can be about 0.1 eV too high for each Sn atom, as our fit to measured intermetallics also finds, with a wide scatter. That changes its energy above the hull only where elemental Sn is a competing phase."], "caution": "The crystal's structure or ground state is in some doubt; see the notes after the results.", "structure": {"origin_choice": 2, "cell": {"a": 4.672, "c": 19.658}, "sites": [["Mg", "8e", 0, 0.25, 0.0527], ["Pd", "4a", 0, 0.75, 0.125], ["Sn", "8e", 0, 0.25, 0.2009]], "relaxed_in": "r²SCAN", "starting_structure": "a guess, made by putting other elements into another crystal's structure, and relaxing or resizing it with learned potentials"}, "values": {"sites": {"Sn": {"isomer_shift_mm_per_s": 1.95, "quadrupole_splitting_mm_per_s": -1.44, "Vzz_1e21_V_per_m2": 17.1, "asymmetry": 0.33, "Vzz_axis": "at right angles to c"}}}, "ground_state": {"method": "r²SCAN", "program": "dft", "energy_above_hull_meV_per_atom": 19, "magnetic_order": "none"}, "notes_on_the_results": {"notes": ["By Löwdin's projections, Sn's valence shell holds 1.58 s and 3.40 p electrons, of which the p orbital along the axis of Vzz holds 0.92 electrons, and the two across it 1.24 each on average. These counts move charge from anions to cations, so they compare only between sites with like neighbours, and to about 0.03 electron. In our tests such counts followed large changes of a gradient, but not always those of about 10%. In a few test crystals an s electron was worth about +3.6 mm/s of shift, and a p electron −0.4.", "The remaining notes are on the crystal's structure and ground state.", "Learned potentials relaxed some other structures of this formula and put them higher, and DFT didn't calculate them, so one may still be lower."]}, "run_times": {"this_property": ["r²SCAN single point with electric field gradients, 2 runs (10 atoms): 9 s (1,125 k-points) and 12 s (1,944 k-points) on 16 vCPUs (AMD EPYC).", "r²SCAN single point (10 atoms, 512 k-points): 25 s on 4 vCPUs (AMD EPYC).", "Together these used 7.3 vCPU-minutes."]}}